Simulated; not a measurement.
{"formula": "Hf5Sn3", "space_group": "P6_3/mcm", "property": "relaxed structure and ground state", "method": {"name": "vdW-DF2", "program": "VASP 6.6.1", "in_general": "The crystal is relaxed with density functional theory in VASP, a plane-wave PAW code, using vdW-DF2, a nonlocal van der Waals functional, with spin. DFT starts from a learned potential's guess (PET-MAD or PET-OMat) where that lies near the starting structure, and from the starting structure too where the guess goes far. A few collinear magnetic orders are tried wherever a moment survives, and the relaxation keeps the starting symmetry unless such an order lowers it. All this is at 0 K, for perfectly ordered crystals, without zero-point energy, spin–orbit coupling or a Hubbard U. VASP gives the energies, forces and stresses, and our own optimiser moves the atoms and the cell, with the stress corrected for the finite cutoff."}, "structure": {"cell": {"a": 8.604, "c": 5.843}, "sites": [["Hf", "4d", "1/3", "2/3", 0], ["Hf", "6g", 0.2423, 0, 0.25], ["Sn", "6g", 0.6078, 0, 0.25]], "relaxed_in": "vdW-DF2", "starting_structure": "a measured one from the Crystallography Open Database", "before_relaxation": {"space_group": "P6_3/mcm", "cell": {"a": 8.376, "c": 5.737}, "sites": [["Hf", "4d", "1/3", "2/3", 0], ["Hf", "6g", 0.24, 0, 0.25], ["Sn", "6g", 0.615, 0, 0.25]]}}, "values": {"volume_Å3_per_atom": 23.41, "density_g_per_cm3": 11.07, "formation_energy_eV_per_atom": -0.107, "band_gap_eV": 0.0, "magnetic_order": "none"}, "measured": ["Measured at an unlisted temperature: a = 8.376 Å and c = 5.737 Å (Monatshefte für Chemie 91, 1174, 1960; COD 1523285). The relaxed volume is 7.5% larger. In the measured cell, the relaxed fractional coordinates put every atom within 0.06 Å of its measured place."], "notes_on_the_results": {"notes": ["Relaxed Hf₅Sn₃: space group P6_3/mcm, 16 atoms in the primitive cell, 23.41 Å³ per atom, 11.07 g/cm³", "Neighbours: Hf1 has 8 Hf (2 at 2.92 and 6 at 3.64 Å) and 6 Sn at 3.03 Å. Hf2 has 5 Sn (2 at 2.95, 1 at 3.14 and 2 at 3.19 Å) and 10 Hf (4 at 3.59, 2 at 3.61 and 4 at 3.64 Å). Sn has 9 Hf at 2.95 to 3.19 Å and 2 Sn at 3.46 Å.", "Formation energy: −0.107 eV per atom, from hcp Hf (space group P6_3/mmc) and grey Sn (space group Fd-3m).", "Magnetism: no moments. No lower state came from starting with parallel spins. The first, coarse run had moments, which died in the relaxation.", "Band gap (vdW-DF2): none, so it is a metal. The density of states at the Fermi level, averaged over about 0.1 eV, is 0.64 per eV per atom."]}, "run_times": {"this_calculation": ["VASP, vdW-DF2 single point, 4 runs (16 atoms): from 1.8 min (96 k-points, light settings) to 42 min (96 k-points, spin-polarised, light settings) on 32 vCPUs, summing to 53 min.", "The learned potential PET-OMat, finite-difference Hessian to precondition DFT's relaxation, 2 runs (16 atoms): 7 to 9 s each on 4 vCPUs (Intel Xeon).", "VASP, vdW-DF2 relaxation, 2 runs (16 atoms, 80 k-points, spin-polarised, 3 steps): 12 to 20 min each on 32 vCPUs.", "VASP, vdW-DF2 single point with band energies (16 atoms, 175 k-points, bands at 47 k-points): 14 min on 32 vCPUs (AMD EPYC).", "Together these used 53 vCPU-hours."]}}